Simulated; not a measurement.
{"formula": "La3AgO6", "space_group": "P2/m", "property": "point defect", "of": {"defect": "Ag vacancy"}, "method": {"name": "r²SCAN supercell at one k-point, searched from several starting structures in PBEsol, corrected for its size, and set against HSE06's band edges", "program": "VASP 6.6.1, with our DFT code for the band edges and the permittivity, and pydefect 0.10.1 for the correction"}, "notes": ["Charges from +3 to −3 were calculated, in a supercell of 60 atoms whose images lie 10.5 Å apart. There, at one mean-value k-point, away from Γ, VASP relaxed 46 defect structures with PBEsol, and then, with r²SCAN, the best at each charge that the defect held. A relaxation stops, often at its first step in the second functional, once it is predicted to gain under 4 meV more in the first or 8 meV in the second, and that gain is counted. One that runs out of steps may have up to 50 meV left. The size correction (after Kumagai and Oba) uses a static permittivity of 15 to 22 by axis.", "At a charge of −1 or above, the vacancy's holes can bond the anions around it in many ways. So further starting structures brought those anions together, or moved one towards the empty site. The most promising new structures, if any, were also relaxed in r²SCAN, and count where it finds them clearly lower. A still lower one isn't ruled out.", "The remaining notes are on the crystal's structure and ground state.", "In our tests on oxides and fluorides of Cu or Ag that is beyond divalent, the gap in r²SCAN was typically 45 to 65% narrower than HSE06's, which may itself be too wide."], "caution": "Some of these results are doubtful; see the notes after them.", "structure": {"cell": {"a": 3.979, "b": 5.754, "c": 6.978, "beta": 104.16}, "sites": [["Ag", "1a", 0, 0, 0], ["La", "1c", 0, 0, 0.5], ["La", "2n", 0.3854, 0.5, 0.2258], ["O", "2l", 0.5, 0.2538, 0.5], ["O", "4o", 0.1375, 0.2487, 0.8332]], "relaxed_in": "r²SCAN", "starting_structure": "a calculated one, made by putting other elements into a structure from the Materials Project or the Crystallography Open Database and relaxing it with the learned potential PET-OMat"}, "values": {"host_band_gap_eV": 2.47, "stable_charges": null, "transition_levels": [{"charges": "+3/+2", "above_valence_band_eV": 1.02, "below_conduction_band_eV": 1.45}, {"charges": "+2/+1", "above_valence_band_eV": null, "below_conduction_band_eV": null}, {"charges": "+1/0", "above_valence_band_eV": null, "below_conduction_band_eV": null}, {"charges": "0/-1", "above_valence_band_eV": 1.47, "below_conduction_band_eV": 0.99}, {"charges": "-1/-3", "above_valence_band_eV": 1.68, "below_conduction_band_eV": 0.79}], "formation_energy_with_fermi_level_at_valence_band_top_eV": {"+3": -0.68, "+2": 0.33, "+1": null, "0": 3.08, "-1": 4.56, "-2": 6.67, "-3": 7.92}, "formation_energy_with_fermi_level_in_mid_gap_eV": null, "growth_for_these_energies": {"chemical_potentials_from_elements_at_0_K_eV": {"Ag": -0.17}, "in_equilibrium_with": ["solid La₂AgO₄ (structure by analogy)", "solid La₂O₃ from the Materials Project"]}, "unpaired_electrons": {"+3": 2, "+2": 1, "+1": 0, "0": 1, "-1": 0, "-3": 0}}, "ground_state": {"method": "r²SCAN", "program": "our DFT code", "energy_above_hull_meV_per_atom": 0, "magnetic_order": "none"}, "notes_on_the_results": {"notes": ["Aligned by the mean electrostatic potential, HSE06's valence-band top lies 0.76 eV below r²SCAN's, and its conduction-band bottom 0.32 eV above r²SCAN's, whose gap is 1.39 eV with the supercell's settings. Unless it is said below, a deep level stays put while those edges move, so its depth changes by that edge's shift.", "The level (−1/−3) takes more than one electron at once (negative U), and there the charge −2 lies 0.44 eV higher.", "At a charge of −3, its 4 nearest O (at first 2.00 Å away) move about 0.3 Å outwards. At a charge of −1, its 4 nearest O (at first 2.00 Å away) move by up to 0.4 Å outwards and 0.3 Å inwards, and two O have formed a bond of 1.52 Å. At a charge of 0, with one unpaired electron and 84% of the atoms' spin on two O, its 4 nearest O (at first 2.00 Å away) move by up to 0.3 Å outwards and 0.6 Å inwards, and two O have formed a bond of 1.37 Å. At a charge of +2, with one unpaired electron and 95% of the atoms' spin on four O, one O atom nearby moves 1.2 Å, and then has 1 O at 1.42 Å, while one other O atom moves 1.2 Å, and 4 atoms have between them formed 2 O–O bonds of 1.42 Å. At a charge of +3, with two unpaired electrons and 94% of the atoms' spin on four O, one O atom nearby moves 1.3 Å towards the site, and then has 1 O at 1.33 Å, while one other O atom moves 1.2 Å, and 4 atoms have between them formed 2 O–O bonds of 1.33 to 1.36 Å.", "By these energies the crystal can't form from O₂ at 1000 K and 1 bar (−1.10 eV for O), so the growth that needs the least of that gas is taken, whether or not it is the best.", "The following capture's numbers are only for information, and aren't settled, since its level may in truth be shallow. At a charge of −3 the defect can capture a hole from the valence-band top, which frees 1.24 eV. The atoms then move, by 1.2 amu^½ Å in mass-weighted distance, and give 0.29 eV to phonons, so the emission peaks at 0.95 eV. Of that relaxation, 0.15 eV is the correction for the cell's size, mostly for the ions' polarisation beyond it. The motion and its forces are only those within the cell. By the forces that set off that motion, the phonons' mean energy is 31 meV, and so the Huang–Rhys factor is 9.4. That makes the band 0.22 eV wide at half its height in the cold, and 0.30 eV at 300 K. The two states' parabolas cross 0.78 eV up, which is the classical barrier to capture without light. Any error in HSE06's gap passes into these energies. This capture is at the level (−2/−3), 1.24 eV above the valence-band top and 1.22 eV below the conduction-band bottom. That isn't among the levels above, since the state at a charge of −2 misses being stable by 0.44 eV where it comes nearest. In that state, with one unpaired electron and 72% of the atoms' spin on four O, its 4 nearest O (at first 2.00 Å away) move about 0.25 Å outwards.", "The closed shell at a charge of +1 came out unstable beside a stable open one, from whose structure it wasn't started. So a lower form or spin of it may have been missed, and its energy and levels aren't settled. That charge may be the lowest in mid-gap, so the energy there isn't settled.", "These numbers aren't settled, and are only for information. The charges that came out stable are +3, +2, 0, −1 and −3. With the Fermi level at the valence-band top, the formation energy came out at 1.88 eV at a charge of +1. Counted from the valence-band top, the runs put the level (+2/0) at 1.38 eV. In mid-gap the formation energy came out at 2.80 eV.", "With the Fermi level less than 0.23 eV above the valence-band top its energy is below zero, so it would form until it had pushed the Fermi level back.", "Its structure at a charge of +1 isn't described here, and may differ by bonds that are broken or made. Each charge's spin was chosen at a k-point that splits degenerate levels, and in PBEsol unless another came close there, so a higher one may be the true one. Only the nearest neighbours are listed, so longer bonds may be left out. HSE06 often makes so wide a gap too narrow, by a few tenths of an eV or, in the widest, by over 2 eV, so levels may lie further from one edge or both than is given, and one just inside the true gap may be missed. The edges' error also passes into the formation energies of charged states, and of those with a shallow or localised carrier.", "The remaining notes are on the crystal's structure and ground state.", "The crystal's relaxation began in space group P-1 with 10 atoms in the primitive cell, and ended within 0.03 Å of the higher symmetry of space group P2/m."], "on_the_method": {"known_error": "This sort of defect wasn't checked systematically, but donors' levels deeper than 0.1 eV were 0.4 eV from measured ones on average, and anion vacancies' 0.6 eV; formation energies were 0.5 eV off for Schottky and Frenkel pairs, nearly all in halides, and a like calculation of neutral oxygen vacancies was 0.8 eV off."}}, "run_times": {"this_property": ["Our DFT code, r²SCAN single point (10 atoms, 60 k-points): 18 s on 4 vCPUs (Intel Xeon).", "Our DFT code, r²SCAN single point (10 atoms, 256 k-points): 6 s on 16 vCPUs (AMD EPYC).", "Our DFT code, HSE06 single point with band energies (10 atoms, 108 k-points, bands at 4 k-points): 3.4 min on 16 vCPUs (Intel Xeon).", "Our DFT code, r²SCAN single point with band energies (10 atoms, 128 k-points, bands at 4 k-points): 22 s on 4 vCPUs (Intel Xeon).", "Our DFT code, r²SCAN DFPT Γ-point phonons, permittivity and Born charges with their ground state (10 atoms, 90 k-points, further k-points of its own for the field's response): 38 s on 16 vCPUs (AMD EPYC).", "pydefect, finite-size charge corrections, 52 runs: 2 to 6 s each on 4 vCPUs, summing to 2.4 min.", "Its runs, timed or not, include those on the perfect crystal, and any on an element, but not those behind its hull of competing phases."]}}